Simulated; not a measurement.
{"formula": "Mg5CrS6", "space_group": "C2/m", "property": "refractive index and optical absorption", "method": {"name": "r²SCAN by independent particles, moved to HSE06's gap, without excitons, local fields, phonons or spin–orbit coupling", "program": "dft", "known_error": "We have no test on magnets, and in our tests on 54 other crystals with direct gaps over 1.2 eV, it missed the refractive index measured below the gap by 3% on average."}, "notes": ["HSE06 can open a false gap in a magnetic chalcogenide, pnictide or intermetallic compound of V, Cr, Fe, Co or Ni that is really a metal, or make a real gap far too wide: in one of our tests three times the measured one.", "The onsets share the error of HSE06's gap. In our tests on 44 magnetic insulators of 3d metals, HSE06 missed the measured gap, mostly an edge of absorption, by 0.7 eV on average, and was usually too wide.", "The remaining notes are on the crystal's structure and ground state.", "r²SCAN can choose the wrong magnetic order, or give one to a crystal that really has none.", "r²SCAN puts the magnetic metals Cr, Fe and Co too low in energy beside many of their compounds, so this crystal's energy above the hull may be too high."], "caution": "Some of these results are doubtful; see the notes after them.", "structure": {"cell": {"a": 6.326, "b": 11.064, "c": 6.323, "beta": 108.52}, "sites": [["Mg", "2a", 0, 0, 0], ["Mg", "4g", 0, 0.333, 0], ["Mg", "4h", 0, 0.1685, 0.5], ["Cr", "2d", 0, 0.5, 0.5], ["S", "4i", 0.2589, 0, 0.7412], ["S", "8j", 0.2544, 0.3337, 0.7524]], "relaxed_in": "r²SCAN", "starting_structure": "a calculated one from the Alexandria database"}, "values": {"refractive_index_at_long_wavelengths": 2.22, "electronic_permittivity": 4.92, "refractive_index_at_589_nm": 2.33, "refractive_index_at_589_nm_by_polarisation": {"at 16° from a": 2.3, "at 35° from c": 2.34, "along b": 2.35}, "birefringence_at_long_wavelengths": 0.012, "birefringence_at_589_nm": 0.048, "abbe_number": null, "onset_of_direct_absorption_at_1_per_μm_eV": 2.2, "onset_above_band_gap_eV": 0.12, "onset_of_direct_absorption_at_10_per_μm_eV": 4.69, "direct_absorption_at_589_nm_per_μm": 0, "efficiency_of_an_ideal_solar_cell_0.5_μm_thick_by_direct_absorption_percent": 6.8}, "ground_state": {"method": "r²SCAN", "program": "dft", "energy_above_hull_meV_per_atom": 34, "magnetic_order": "antiferromagnetic"}, "notes_on_the_results": {"notes": ["Every transition is moved up by 1.60 eV, which makes the least direct gap 2.17 eV, as in HSE06. The band gap in HSE06 is 2.08 eV, and without phonons nothing is absorbed between the two.", "The transition across r²SCAN's least direct gap is forbidden or nearly so: its Kane energy 2|p|²/m is under 0.01 eV. No transition at that point up to 3.0 eV higher has a mean Kane energy of 1 eV.", "Some polarisation reaches 1 per μm at 2.18 eV, and each has done so by 3.33 eV. But they don't all reach it at once until 3.83 eV.", "Up to 9 eV, the mean ε₂, smoothed, has peaks of 0.42 at 2.3 eV, 0.23 at 3.4 eV, 2.1 at 5.1 eV and 12 at 8.6 eV.", "The mean index doesn't rise from 656 nm to 486, where it is 2.29 and 2.27, so it has no Abbe number.", "Sunlight (AM1.5G) offers 13.0 mA/cm² above the band gap of 2.08 eV, of which a film 500 nm thick on a mirror, with no reflection at its front, absorbs 4.2 by direct transitions. With only the radiative loss of a perfect absorber with that gap, a film's efficiency would be 6.8%. That is as uncertain as the absorption near the edge.", "The shift exceeds the gap that it corrects, so the strength of the absorption near the edge is uncertain. Where that absorption is strong, the index is uncertain too, even at long wavelengths. In a magnet one shift for all transitions is crude, and those within an ion's own shell, which colour many such crystals, are missing.", "The remaining notes are on the crystal's structure and ground state.", "Without a U, the gap in r²SCAN of a compound with moments on an open d shell can be several times too narrow."]}, "run_times": {"this_property": ["HSE06 single point with band energies (24 atoms, 24 k-points, bands at 6 k-points, spin-polarised): 78 s on 16 vCPUs (AMD EPYC).", "r²SCAN single point with independent-particle optics, 2 runs (24 atoms, 256 k-points, spin-polarised): 74 s (1 k-point for the optics, 43 empty bands) and 44 min (94 empty bands) on 16 vCPUs (AMD EPYC).", "Together these used 12 vCPU-hours."]}}